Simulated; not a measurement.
{"formula": "MgZn3O4", "space_group": "Pmn2_1", "property": "barrier to an ion's migration", "of": {"ion": "Mg", "charge": 2, "mechanism": "interstitial", "path": "the easiest that leads in all three directions"}, "method": {"name": "r²SCAN in a supercell, on paths from nudged elastic bands in the learned potential PET-MAD", "program": "The DFT code, with UPET 0.3.1 and ASE 3.30 for the paths", "known_error": "For insulators' own interstitials we have compared only four barriers with measurements, and plain r²SCAN was 0.2 to 0.4 eV too low for F in three fluorites, and 0.06 for Ag in AgBr; the highest of those barriers is about 1.0 eV."}, "notes": ["The barrier is the least energy, above the lowest form of one isolated interstitial, at which the hops that were found join into one network in three directions. The energy to make the interstitial, its binding to other defects, and zero-point motion are left out.", "The supercell has 64 atoms and repeats every 10.0 Å, with the crystal's lattice held. The interstitial is made by adding Mg²⁺, against a uniform background charge, so no polaron goes with it.", "The potential's own figures, the hops' lengths and the size corrections come from structures that the learned potential PET-MAD relaxed and DFT didn't. The potential was trained on r²SCAN, and has no notion of charge.", "Each energy has its own size correction, for the strain between the defect and its periodic copies, which the potential finds in a cell of 256 atoms. By a sum over point charges, the charge's interaction with its copies makes the barrier too high by about 0.5 eV divided by the static permittivity, which wasn't calculated.", "The search follows a limited number of forms and hops, and can miss a lower path.", "Fixed settings of the search for hops, unless a run says otherwise: BFGS relaxes the defect's forms to 0.015 eV/Å or for 150 steps, whichever comes first. Each hop is first relaxed halfway along, in up to 5 of the roomiest ways past the atoms in between. Only hops that may bear on a barrier, and a few more, get a band, by one of those ways. Another way gets one only if its middle lies below that band's top, so a lower way can be missed. A band starts with 5 to 9 images between its ends, and has springs of 1 eV/Å² and the improved tangent. FIRE moves it to 0.3 eV/Å or for 25 steps, and then, with its top image climbing and looser limits for the others, to 0.04 eV/Å or for 80 steps. A band that passes a resting place is split there. A top image that hasn't settled is then moved on its own, by BFGS. A hop is given up if its ends relax to other places, if over 0.12 eV/Å is left on its top image, or if an atom jumps over 2.2 Å between images. In a larger cell BFGS relaxes each form and saddle to 0.01 eV/Å or for 110 steps, with a saddle kept from moving along its unstable mode, or along its band if none is found. It counts as lost there if its fastest atom's distance to one of its 4 nearest neighbours changes by over 0.3 Å. Any band still running 120 minutes into the search is stopped, and so is any relaxation at 180 minutes.", "Fixed settings of the denser bands in PET-MAD: up to 12 hops that still have no saddle, and may decide the easiest path or the barrier that was asked for, get such bands from two starts, and keep the lower. Those have 7 to 35 images between their ends, whatever number the run has set, and springs of 5 eV/Å². FIRE moves them whole for up to 250 steps, and only then do their top images climb, by BFGS. They are given up 220 minutes into the search, and in this potential the search's other two limits on time are 180 minutes longer than usual.", "Fixed settings of DFT's correction of a hop: it takes up to 10 quasi-Newton steps, which start from the potential's force constants and move no atom over 0.2 Å. They end once the next is predicted to change the energy by under 0.02 eV, or 0.06 after the last that is allowed, and that change is added. A saddle whose first forces reach 0.15 eV/Å (rms) is also tested by a step off it, if any step is left.", "The remaining notes are on the crystal's structure and ground state.", "The gap of an oxide of Zn, Cd, In or tetravalent Sn in r²SCAN is often half the real one."], "structure": {"cell": {"a": 6.486, "b": 5.617, "c": 5.187}, "sites": [["Mg", "2a", 0, 0.1659, 0], ["Zn", "2a", 0, 0.8307, 0.4997], ["Zn", "4b", 0.2499, 0.3342, 0.5], ["O", "2a", 0, 0.1657, 0.6195], ["O", "2a", 0, 0.8339, 0.1175], ["O", "4b", 0.2487, 0.3326, 0.1178]], "relaxed_in": "r²SCAN", "starting_structure": "a calculated one from the Alexandria database"}, "values": {"barrier_in_all_three_directions_eV": 1.06, "hops_calculated_in_DFT": [{"between": "form A and form C", "length_Å": 2.46, "saddle_above_the_lowest_form_eV": 0.99}, {"between": "form D and form C", "atoms_move_by_Å": [2.53, 2.45], "saddle_above_the_lowest_form_eV": 1.05}, {"between": "form A and form C", "length_Å": 2.21, "saddle_above_the_lowest_form_eV": 1.05}, {"between": "form B and form D", "atoms_move_by_Å": [2.53, 2.14], "saddle_above_the_lowest_form_eV": 1.06}], "energy_above_the_lowest_form_eV": {"form A": 0.0, "form B": 0.01}, "neighbours_of_the_ion_that_moves_farthest": {"at_the_limiting_saddle": "3 O at 1.87 to 2.10 Å, 1 more O at 2.24 Å and 4 Zn at 2.51 to 2.72 Å", "nearest_other_atom_there": "Mg at 2.93 Å", "nearest_O_there_had_they_not_moved": "1.71 to 2.37 Å", "nearest_O_when_it_is_on_its_lattice_site": "4 at 1.97 Å"}, "size_correction_in_the_barrier_eV": -0.16, "by_the_learned_potential_alone": {"barrier_in_all_three_directions_eV": 1.09, "energies_along_the_limiting_hop_without_size_correction_eV": [0.07, 0.17, 0.66, 1.24, 1.13, 0.72, 0.27], "limiting_hop_bows_by_Å": 0.4}}, "ground_state": {"method": "r²SCAN", "program": "dft", "energy_above_hull_meV_per_atom": 24, "magnetic_order": "none"}, "notes_on_the_results": {"notes": ["As the potential relaxes it, without DFT, the interstitial can rest in several forms. Form A is at (0.00, 0.51, 0.34), with 6 O at 2.02 to 2.22 Å and 5 Zn at 2.42 to 2.70 Å. Form B, which is 0.03 eV higher, is at (0.50, 0.49, 0.32), with 6 O at 2.01 to 2.27 Å, 5 Zn at 2.43 to 2.69 Å and 1 Mg at 2.48 Å. Form C, which is 0.29 eV higher, is at (0.27, 0.68, 0.16), with 4 O at 1.88 to 2.11 Å, 3 Zn at 2.55 to 2.75 Å and 1 Mg at 2.69 Å (1 atom of Zn has moved 1.9 Å). Form D, which is 0.22 eV higher, is at (0.25, 0.00, 0.33), with 6 O at 2.02 to 2.22 Å, 4 Zn at 2.42 to 2.71 Å and 2 Mg at 2.44 to 2.70 Å.", "The path passes a resting place that DFT didn't calculate, and that the potential, on a structure that it alone relaxed, puts within 0.15 eV of the lowest form. If DFT had it lower than that form, the barrier would be higher by the difference. For the lowest interstitial and the other form, DFT's energy is that of a structure which the potential relaxed and DFT didn't, since DFT's forces on it were already small. The path also needs 1 other kind of hop, with a lower saddle, which this calculation left to the potential. The search sought no hop to a further resting place, which the potential alone puts 1.04 eV above the lowest form in the cell of 64 atoms. That is below the potential's own top for the 1.06 eV hop, so a path by way of it might be lower.", "On the potential's interstitial and saddle, r²SCAN found forces of 0.08 eV/Å (rms). Relaxing the saddle in r²SCAN moved atoms by up to 0.07 Å. That took 1 step for the saddle.", "Of 32 candidate hops, the potential has a finished band for 28. The search dropped 4 of the 32 beforehand, for lying over about 5 eV halfway or for sliding to another resting place. With no correction for the cell's size, it has the limiting hop's top at 1.24 eV. The lowest hops that this calculation left to the potential are one from form B to form D, in which 2 atoms move together, by 2.14 and 2.08 Å, with its top at 0.81 eV; one from form D to form D, in which 2 atoms move together, by 2.08 and 2.08 Å, at 0.84 eV; one from form D to form C, of 2.50 Å, at 1.04 eV.", "No barrier is given for the easiest path, since one candidate hop's saddle wasn't reached or wasn't sought, and the learned potential's rough energy halfway along it, 0.71 eV in this supercell, leaves open that this hop gives a lower path, once 0.05 eV is allowed for that energy's error.", "In the supercell the potential has 0.94 eV for the saddle that limits its own easiest path, and on the same structures, with no atom moved, a second potential, PET-OMat, has 1.10 eV."]}, "run_times": {"this_property": ["The learned potential PET-MAD, relaxations and nudged elastic bands for an interstitial's hops, then single points of the smaller cell in PET-OMat (65 atoms, at least 28 paths, minima and saddles relaxed again with 257 atoms): 2.3 h on 16 vCPUs (Intel Xeon).", "The learned potential PET-MAD, finite-difference Hessian to precondition DFT's steps, 6 runs (65 atoms): 39 s to 1.8 min each on 4 vCPUs (AMD EPYC), summing to 6.8 min.", "r²SCAN single point, 10 runs (65 atoms, 1 k-point, charged cell): 12 to 21 s each on 4 vCPUs (AMD EPYC), summing to 2.7 min.", "Together these used 37 vCPU-hours."]}}